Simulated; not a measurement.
{"property": "migration barrier of a dopant or an impurity", "host": "C", "host_structure": "diamond-cubic", "guest": "Al", "defect": "interstitial Al", "charge": 3, "unpaired_electrons": 0, "choice_of_charge": "A rough first look in r²SCAN tried the charges +3 and +1. This one was taken as the lowest of those over part of the gap. It needn't be the stable one at a given Fermi level.", "definition": "The highest point of the lowest path that was found on which the guest can travel without end in at least one direction, counted from the defect's lowest form (a form is a relaxed local minimum), at a fixed charge and spin. As for diffusion in equilibrium, the path needn't pass through that form, though a guest that starts there has to get out of it first. The guest may take a host atom's site while that atom stays beside it (within 3.3 Å for the lowest form, unless the path has a lower one, and about 4.7 Å on the way, or 0.3 Å more in the larger cell). It leaves out the energy to form the defect, and any trapping at others.", "method": "Plane-wave PAW DFT in our DFT code, on the host's r²SCAN lattice, with the supercell fixed and all atoms free. Forms were relaxed from many starts and joined by climbing-image elastic bands, in r²SCAN at 420 eV, in 128 sites with one mean-value k-point. The search then went on from its low forms and hops in 432 sites with the Γ point. In all it took 48 relaxations and 21 bands in r²SCAN. r²SCAN's barrier is from single points on the deciding structures, at 520 eV with one mean-value k-point. HSE06's adds to each of those the change from r²SCAN to HSE06 in the 128-site cell, where both relaxed the forms and the bands. HSE06 had no search of its own. The barrier has no spin polarisation. Single points at 420 eV, with the searches' k-points, then tested the lowest form and the highest saddle against r²SCAN's triplet and, if that lay under 2.5 eV above, against a start with opposite spins. Warnings about magnetism can come from those. A charged cell has a uniform background, and no correction, which would nearly cancel in a barrier. There is no zero-point, thermal, spin–orbit or added dispersion term.", "known_errors": "Against measured barriers of interstitials, r²SCAN missed 13 in covalent semiconductors, mostly silicon, by 0.11 eV on average (at worst 0.75 too low); 5 of H, Li and He in TiO₂, SnO₂ and In₂O₃ by 0.42 eV on average (at worst 1.15 too low); and 10 loosely measured ones, most in nitrides, by 0.43 eV on average (at worst 1.15 too low). HSE06 did about as well. None was of a halogen or in HfO₂, ZrO₂ or Al₂O₃, and a measured barrier can include trapping or be along a harder direction. The search can miss a lower form or path. A second one, with other random starts and twice the effort, moved 3 of 97 barriers by over 0.1 eV. VASP, on the same structures, came within 0.02 eV of 18 r²SCAN barriers of closed-shell defects in hosts with a gap, on average, and 0.11 at worst.", "migration_barrier_eV": {"r2SCAN": 1.84, "HSE06": 1.96}, "r2SCAN_barrier_is_for_travel": "in all three dimensions", "directions": {"about": "These are r²SCAN's as relaxed, and those by extent count from form A. Directions and planes are in the conventional cell, and stand for their equivalents, which together may span more dimensions than one path does. All but the lowest had a lighter search, and so are upper bounds.", "r2SCAN_barriers_by_extent_of_travel_eV": {"in all three dimensions": 1.86}}, "path": {"about": "Structures and energies here are r²SCAN's as relaxed, before the final single points, and energies count from form A. A letter stands for all of a form's copies by symmetry, and a hop may be taken either way. Up to five of the lowest forms are listed, with those on the path. Other atoms than those named may lie well off their sites.", "forms": {"A": {"r2SCAN_energy_eV": 0.0, "is": "Al between the sites. Nearest to the guest are 10 C at 1.72 to 1.92 Å."}}, "hops": [{"hop": 1, "between": ["A", "A"], "largest_moves": "Al by 1.5 Å", "r2SCAN_energies_along_it_eV": [0.0, 0.77, 1.86, 0.76, 0.0], "is_the_highest": true}], "a_sequence_of_hops_that_repeats": [1], "at_the_highest_saddle": "Nearest to the guest are 6 C at 1.74 Å."}, "r2SCAN_as_relaxed_by_sites_in_the_supercell_eV": {"128": 1.95, "432": 1.86, "128, for the larger cell's form and saddle": 1.95}, "structures": {"about": "The cells are the host's r²SCAN ones. The atoms are those within 4.5 Å of the guest, in Å from it, as r²SCAN relaxed them. The saddle needn't lie beside the lowest form.", "space_group": "Fd-3m (227)", "conventional_cell_ang": [[3.56, 0.0, 0.0], [0.0, 3.56, 0.0], [0.0, 0.0, 3.56]], "supercell_ang": [[0.0, 10.68, 10.68], [10.68, 0.0, 10.68], [10.68, 10.68, 0.0]], "lowest_form": ["Al 0.00 0.00 0.00", "C 1.00 -0.99 -0.99", "C -1.00 -0.99 1.00", "C -1.00 1.00 -1.00", "C 1.00 1.00 1.00", "C 0.00 0.00 -1.92", "C 0.00 -1.92 0.00", "C -1.92 0.00 0.00", "C 1.92 0.00 0.00", "C 0.00 1.92 0.00", "C 0.00 0.00 1.92", "C -0.91 -2.71 -0.91", "C -0.91 -0.91 -2.71", "C -2.71 -0.91 -0.91", "C 0.91 0.91 -2.71", "C 0.91 -2.71 0.91", "C 2.71 0.91 -0.91", "C 2.71 -0.91 0.91", "C -2.71 0.91 0.91", "C 0.91 2.71 -0.91", "C -0.91 0.91 2.71", "C -0.91 2.71 0.91", "C 0.91 -0.91 2.71", "C -1.79 -1.78 -1.78", "C 1.79 1.79 -1.78", "C 1.79 -1.79 1.79", "C -1.79 1.79 1.79", "C 1.83 -1.83 -1.83", "C -1.83 -1.83 1.83", "C -1.83 1.83 -1.83", "C 1.83 1.83 1.83", "C 0.89 -2.70 -2.69", "C -2.70 0.89 -2.69", "C -2.69 -2.69 0.89", "C 2.70 -0.89 -2.69", "C 2.70 -2.70 -0.89", "C -2.70 -0.89 2.70", "C -0.89 -2.70 2.70", "C -0.89 2.70 -2.69", "C -2.70 2.70 -0.89", "C 2.70 2.70 0.89", "C 2.70 0.89 2.70", "C 0.89 2.70 2.70", "C 0.00 -1.79 -3.58", "C 0.00 -3.58 -1.79", "C 1.79 0.00 -3.58", "C -3.58 0.00 -1.79", "C -1.79 0.00 -3.58", "C -1.79 -3.58 0.00", "C -3.58 -1.79 0.00", "C 1.79 -3.58 0.00", "C 0.00 -3.58 1.79", "C 0.00 1.79 -3.58", "C 3.58 0.00 -1.79", "C -3.58 1.79 0.00", "C -3.58 0.00 1.79", "C 3.58 -1.79 0.00", "C 0.00 3.58 -1.79", "C -1.79 0.00 3.58", "C 1.79 3.58 0.00", "C 3.58 1.79 0.00", "C 0.00 -1.79 3.58", "C -1.79 3.58 0.00", "C 0.00 3.58 1.79", "C 0.00 1.79 3.58", "C 3.58 0.00 1.79", "C 1.79 0.00 3.58"], "highest_saddle": ["Al 0.00 0.00 0.00", "C 1.58 0.51 0.51", "C 0.51 -0.51 1.58", "C 0.51 1.58 -0.51", "C -0.51 0.51 -1.58", "C -1.58 -0.51 -0.51", "C -0.51 -1.58 0.51", "C 1.31 -1.32 -1.32", "C -1.32 1.32 1.32", "C 2.29 -0.43 -0.43", "C 0.43 -2.29 -0.43", "C 0.43 -0.43 -2.29", "C -0.43 2.29 0.43", "C -2.29 0.43 0.43", "C -0.43 0.43 2.29", "C 1.39 -1.39 2.31", "C -1.39 1.39 -2.31", "C 2.31 1.39 1.39", "C 1.39 2.31 -1.39", "C -1.39 -2.31 1.39", "C -2.31 -1.39 -1.39", "C 2.24 -2.24 1.35", "C 2.24 1.35 -2.24", "C 1.35 2.24 2.24", "C -2.24 2.24 -1.35", "C -1.35 -2.24 -2.24", "C -2.24 -1.35 2.24", "C 3.14 -1.35 0.46", "C 1.35 -3.14 0.46", "C 3.14 0.46 -1.35", "C -0.46 -3.14 -1.35", "C -0.46 -1.35 -3.14", "C -3.14 1.35 -0.46", "C 1.35 0.46 -3.14", "C 0.46 3.14 1.35", "C -3.14 -0.46 1.35", "C -1.35 -0.46 3.14", "C -1.35 3.14 -0.46", "C 0.46 1.35 3.14", "C 2.22 -2.22 -2.22", "C -2.22 2.22 2.22", "C 2.26 -0.45 3.16", "C 0.45 -2.26 3.16", "C -0.45 2.26 -3.16", "C 3.16 0.45 2.26", "C 3.16 2.26 0.45", "C -0.45 -3.16 2.26", "C 2.26 3.16 -0.45", "C -2.26 -3.16 0.45", "C -2.26 0.45 -3.16", "C 0.45 3.16 -2.26", "C -3.16 -2.26 -0.45", "C -3.16 -0.45 -2.26", "C 4.03 -0.44 1.35", "C 4.03 1.35 -0.44", "C 1.35 4.03 0.44", "C 1.35 0.44 4.03", "C 0.44 -4.03 1.35", "C 0.44 1.35 -4.03", "C -0.44 -1.35 4.03", "C -0.44 4.03 -1.35", "C -1.35 -4.03 -0.44", "C -1.35 -0.44 -4.03", "C -4.03 -1.35 0.44", "C -4.03 0.44 -1.35"]}, "warnings_in_any_run_including_those_set_aside": {"cutoff_below_recommended": "The cutoff of 420 eV is below the recommended 500 eV.", "neb_end_point": "The last end point has a residual force of 0.192 eV/Å, so the barrier from this end point is underestimated.", "lost_moment": "An atom or the cell lost its initial magnetic moment."}, "run_times": ["a first look at one charge, with several r²SCAN relaxations side by side, in our DFT code (129 atoms): 105 s on 16 vCPUs (Intel Xeon).", "a stretch of the search, which is many r²SCAN relaxations and elastic bands, in our DFT code, 2 runs (129 to 433 atoms): 621 to 1,038 s each on 16 vCPUs (AMD EPYC).", "r²SCAN single point, in our DFT code, 2 runs (129 atoms): 13 to 45 s each on 16 vCPUs (AMD EPYC).", "r²SCAN single point, at the higher cutoff and on the finer mesh, in our DFT code, 2 runs (433 atoms): 64 to 75 s each on 16 vCPUs (AMD EPYC).", "relaxations in r²SCAN and then in HSE06, in our DFT code (129 atoms): 52 s on 16 vCPUs (AMD EPYC).", "elastic bands in r²SCAN and then in HSE06, with their ends' relaxations, in our DFT code (129 atoms): 205 s on 16 vCPUs (AMD EPYC).", "HSE06 single point, in our DFT code (129 atoms): 38 s on 16 vCPUs (AMD EPYC).", "r²SCAN single points that test a closed shell against spin-polarised states, in our DFT code, 3 runs (129 to 433 atoms): 62 to 237 s each on 16 vCPUs (AMD EPYC)."]}